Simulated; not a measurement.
{"fragment": "CHCHCHC(C)C", "formula": "C6H3", "face": "NiSi(111)", "about": "Part of a network of reactions for the thermal atomic layer deposition of NiSi on itself. The slab was cut from the crystal at rev-vdW-DF2's lattice (a = 5.156, b = 3.364, c = 5.600 Å), and is 8.2 Å thick, with its lowest 57% of atoms held and Ni and Si outermost. In rev-vdW-DF2 it had the lowest surface energy, by only 1 to 3%, of 39 endings of 9 low-index faces that aren't polar, each in its smallest cell, at chemical potentials midway between those of the film's equilibria with its two neighbouring solids. In rev-vdW-DF2's tests of this slab with Cl, CO and an adatom, a finer k-mesh than the energies' moved an energy of adsorption by up to 0.01 eV (0.8%), a wider cell (where the site was the same) by 0.009 eV (0.7%), and more held layers by 0.03 eV (2.3%), where the percentages are of those energies' mean size.", "method": "Plane-wave PAW DFT. rev-vdW-DF2 made the structures and vibrations, from starts that learned potentials proposed, and r²SCAN+rVV10, optB88-vdW and RPBE are single points on those structures. optB88-vdW is close kin to rev-vdW-DF2, so their agreement shows little, and RPBE has no dispersion, so it binds large fragments too weakly. A star marks what is adsorbed. Each fragment is alone in its cell on a clean face, where a film that grows is crowded and rough. Energies are electronic, with no zero-point energy unless they say so. The slab is Ni42Si48, with its lowest 51 atoms held, in a cell of 1.16 nm² by 25 Å, with a dipole correction. Its k-mesh is 2×2 shifted for structures and 3×3 shifted for energies, which are extrapolated from a Gaussian smearing of 0.2 eV. Each energy had a search for lower electronic states. rev-vdW-DF2's also tested for a magnet, and the other methods have spin only where it found one. Free molecules and solids were relaxed in rev-vdW-DF2 too, in cells and meshes of their own, and each method has one cutoff for them and the slab. Atoms count as bonded within 1.22 times the sum of their covalent radii plus 0.1 Å, and hollows of different stacking aren't told apart. Wavenumbers are with the slab held still, so by the reduced mass the stretch of a bond to one of its atoms is too low, by up to about half where that atom is much the lighter.", "search": "The learned potential PET-MAD relaxed 112 starts, which were made by docking it at random sites. It then tried 96 changes to the lowest. Another learned potential relaxed 144 more starts. DFT relaxed 4 of the proposed structures.", "known_errors": ["Against 9 binding energies of H, O and small molecules on Ru, Rh and Ir, derived from measurements, the mean absolute error was 0.33 eV (29% of the mean size) in rev-vdW-DF2, 0.49 (43%) in r²SCAN+rVV10, 0.33 (29%) in optB88-vdW and 0.29 (25%) in RPBE. In rev-vdW-DF2, all of them were too strong. RPBE's error is mostly that of NH₃ and two alkanes, which it binds too weakly or not at all. In rev-vdW-DF2, 7 differences between them of over 0.2 eV (0.61 on average) were 25% off, and 100% had the right sign. So rev-vdW-DF2 missed our pass mark (0.2 eV and 25%, with differences under 50% off and 85% right in sign). Trends between faces are barely tested. No measured case had a halogen, a precursor or a large ligand, or was on Mo or a compound.", "A random 75 early fragments were searched again, about three times as hard and from another seed. In rev-vdW-DF2 that found a state over 0.1 eV lower (3% of a mean formation energy) in 6 of them, by at most 0.8 eV. The larger ones among them had had about 50 to 65 starts on PET-MAD, where later ones have 112."], "first_starts_that_became_something_else_on_PET-MAD": {"cyclo[C(CHCHCH)CC]*": 21, "cyclo[C(C)CCHCHCH]*": 12, "CHCHCHCCC*": 6, "cyclo[CCCCHCHCH]*": 2, "others": 4}, "formation_energy_eV": {"reaction": "6 CH4(g) → CHCHCHC(C)C* + 10.5 H2(g)", "rev-vdW-DF2": 8.31, "r²SCAN+rVV10": 9.0, "optB88-vdW": 8.29, "RPBE": 10.28, "range": "1.99 eV, 22% of their mean size (0.71 eV without RPBE)", "signs": "agree"}, "in_rev-vdW-DF2": {"bonded": "C to 1 Ni and 2 Si; C to 1 Ni and 1 Si; C to 1 Si (×2)", "bonds_to_the_slab_Å": {"C1–Si(s)": [1.86, 1.89], "C1–Ni(s)": [2.17], "C3–Si(s)": [1.83], "C3–Ni(s)": [1.88], "C4–Si(s)": [1.96], "C8–Si(s)": [1.9]}, "own_bonds_Å": {"C1–C2": 1.45, "C2–C3": 1.4, "C2–C4": 1.5, "C4–H5": 1.1, "C4–C6": 1.5, "C6–H7": 1.1, "C6–C8": 1.36, "C8–H9": 1.1}, "bader_charge_e": -3.65, "bader_charges_e": {"C1": -1.47, "C2": -0.0, "C3": -1.0, "C4": -0.55, "H5": 0.04, "C6": -0.02, "H7": 0.03, "C8": -0.71, "H9": 0.04}, "work_function_eV": {"clean": 4.92, "with_it": 4.57}, "d_band_centre_of_the_bonded_atoms_when_clean_eV": -2.1, "largest_move_of_a_slab_atom_Å": 0.31, "poses_and_their_eV_above_it_on_the_structures_mesh": [["C to 1 Ni and 2 Si; C to 1 Ni and 1 Si; C to 1 Si (×2)", 0.0], ["C to 2 Si; C to 1 Ni and 2 Si; C to 1 Si", 0.07], ["C to 1 Ni and 2 Si (×2); C to 1 Si; C to 2 Si", 0.09], ["C to 1 Ni and 1 Si; C to 1 Si (×3); C to 2 Si", 0.39]], "structure_Å": "C1 0.00 0.00 0.38; C2 -0.35 -1.24 1.04; C3 -1.59 -1.76 0.65; C4 0.67 -2.16 1.66; H5 1.34 -1.60 2.33; C6 0.16 -3.41 2.32; H7 0.08 -3.33 3.41; C8 -0.21 -4.59 1.76; H9 -0.58 -5.36 2.46; Ni(s) 0.71 -0.76 -1.53; Si(s) -1.51 0.42 -0.62; Si(s) 1.63 0.85 -0.09; Si(s) -1.79 -3.30 -0.32; Ni(s) -3.18 -1.20 -0.18; Si(s) 1.58 -2.39 -0.06; Si(s) -0.06 -5.14 -0.05"}, "run_times": ["a search for a fragment's poses with the learned potential PET-MAD (99 atoms): 1,267 s on 16 vCPUs (AMD EPYC).", "relaxations with a learned potential, and not DFT (99 atoms): 12 s on one shared H100.", "rev-vdW-DF2 relaxation of a slab, 5 runs (90 to 99 atoms): 40 to 286 s each on 16 vCPUs (AMD EPYC).", "rev-vdW-DF2 single point on a slab, with a search for lower electronic states, 4 runs (90 to 99 atoms): 27 to 593 s each on 16 vCPUs (AMD EPYC).", "r²SCAN+rVV10 single point on a slab, with a search for lower electronic states, 2 runs (90 to 99 atoms): 126 to 258 s each on 16 vCPUs (AMD EPYC).", "optB88-vdW single point on a slab, with a search for lower electronic states, 2 runs (90 to 99 atoms): 44 to 80 s each on 16 vCPUs (AMD EPYC).", "RPBE single point on a slab, with a search for lower electronic states, 2 runs (90 to 99 atoms): 29 to 64 s each on 16 vCPUs (AMD EPYC).", "rev-vdW-DF2 force constants of an adsorbate by finite differences in the DFT code, 2 runs (99 atoms): 476 to 917 s each on 16 vCPUs (AMD EPYC)."]}